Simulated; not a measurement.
{"formula": "BaSr(CO3)2", "space_group": "C2/c", "property": "lattice thermal conductivity", "of": {"temperature_K": 600}, "method": {"name": "the phonons' Boltzmann equation with three-phonon, four-phonon and isotope scattering, and wave-like tunnelling between branches, on forces from r²SCAN", "program": "The DFT code, phono3py 4.13 and FourPhonon 1.3, with our own scripts for the force constants", "known_error": "In our tests near 300 K, some in PBEsol, crystals that were too anharmonic for this method or had imaginary modes came out at 0.3 to 4 times the measured value."}, "notes": ["Ba and Sr are ordered here on sites with like surroundings, over which a real sample may mix them at random. The conductivity is the ordered model's. Scattering by disorder is left out, so the disordered alloy's may be several times lower, above all where it mixes unlike masses.", "An element's sites are numbered in the order in which the structure lists them.", "Wavevectors q are in the reciprocal axes of the conventional cell.", "The remaining notes are on the crystal's structure and ground state.", "The gap in r²SCAN is typically 20 to 30% too narrow, by our tests."], "caution": "Some of these results are doubtful; see the notes after them.", "values": {"conductivity_W_per_m_K": null}, "structure": {"cell": {"a": 8.672, "b": 10.243, "c": 7.024, "beta": 111.14}, "sites": [["Ba", "4e", 0, 0.1452, 0.25], ["Sr", "4e", 0, 0.5985, 0.25], ["C", "8f", 0.2475, 0.3802, 0.28], ["O", "8f", 0.1074, 0.3809, 0.1302], ["O", "8f", 0.1711, 0.2266, 0.6656], ["O", "8f", 0.1997, 0.0135, 0.6187]], "relaxed_in": "r²SCAN", "starting_structure": "a calculated one from the Alexandria database"}, "ground_state": {"method": "r²SCAN", "program": "dft", "energy_above_hull_meV_per_atom": 15, "magnetic_order": "none"}, "notes_on_the_results": {"notes": ["The conductivity isn't settled, since the calculation gives its phonons a mean width of 19.3% of their frequencies, counting none as over 100%, which is too wide for the method, whose limit is 8%. That width may be the method's error, since the crystal has stiff bonds, with phonons up to 1545 cm⁻¹, and where such bonds swing, as in a molecular ion, this method can overstate four-phonon scattering. Without four-phonon scattering, whose calculated rates are unsure once they are so high, the mean width would be 4.9%. The fitted force constants give no imaginary phonon.", "The solution itself came to 0.85 W/(m K), as a mean over directions. That and the figures below may be far off, and count as no values. In our tests, crystals that were too anharmonic mostly came out at 0.4 to 0.9 times their measured conductivities, but CuI at 4 times. The force constants were fitted to the forces in 70 randomly displaced supercells, with Born charges found by perturbation theory with r²SCAN.", "By direction, the solution came to 0.78 W/(m K) along a, 0.91 along b and 0.75 along c, and its principal values are 0.65, 0.91 and 1.00. The lowest lies 32° from c.", "The heat capacity is 2.38 MJ/(m³ K). In displacements as large as classical thermal motion's, the cubic forces are 19% of the harmonic ones. The strongest bonds set that figure, which says little of a loosely held atom. Over all the modes, most of which carry little heat, the phonons' widths are on average 19.3% of their frequencies, and would be 4.9% without four-phonon scattering. Four-phonon collisions make 40% of the scattering of those that carry the heat.", "Half of the heat is carried by phonons below 40 cm⁻¹, and nine tenths below 118, in a spectrum that reaches 1545 and whose widest gap runs from 292 to 682. Half is carried by free paths of over 6.2 nm, in modes that hold 0.39% of the heat capacity. Half is carried by phonons that are faster than 2.4 km/s, and half by those that live longer than 1.9 ps. These medians follow whichever modes still carry the heat, so more scattering can raise them.", "By frequency, in steps of 25 cm⁻¹ from zero, the shares of the heat are 18, 46, 19, 5, 3, 2, 1, 1 and 1%, with 5% above 225. By branch, counted from the lowest at each wavevector, the first 6 carry 27, 29, 26, 2, 1 and 1%, and the other 54 together 14%.", "These are the 8 modes with the largest shares of the heat on this mesh of 350 wavevectors, each with its number of equivalent wavevectors, its frequency, speed and lifetime, and their joint share: branch 1 at q = (0, 0, 1/7), ×2, 16 cm⁻¹, 2.3 km/s, 23 ps, 4.5%; branch 3 at q = (1/5, 0, 0), ×2, 41 cm⁻¹, 5.0 km/s, 3.5 ps, 3.8%; branch 3 at q = (0, 1/5, 0), ×2, 32 cm⁻¹, 4.8 km/s, 4.7 ps, 3.7%; branch 3 at q = (1/5, 0, −1/7), ×2, 37 cm⁻¹, 4.1 km/s, 5.3 ps, 3.6%; branch 2 at q = (1/5, 1/5, 0), ×4, 32 cm⁻¹, 3.3 km/s, 4.0 ps, 3.0%; branch 3 at q = (0, 0, 1/7), ×2, 40 cm⁻¹, 5.4 km/s, 2.7 ps, 2.9%; branch 2 at q = (0, 1/5, 1/7), ×4, 31 cm⁻¹, 3.1 km/s, 4.0 ps, 2.5%; branch 3 at q = (1/5, 1/5, 0), ×4, 53 cm⁻¹, 4.3 km/s, 1.9 ps, 2.3%. The modes nearest Γ also stand for the longer waves that the mesh misses, so their shares, and those of the lowest frequencies, depend on the mesh. The four-phonon rates are sampled at random, so the lifetime and share of a mode that is scattered mostly that way can be far off.", "It would be 48% higher without four-phonon scattering, the same with one isotope of each element, and the same by relaxation times. Tunnelling between modes gives 55% of it, or 0.47 W/(m K), which is left out of the shares of the heat above. Our own correction for the longest sound waves, which phono3py's mesh samples poorly, gives 9% of the conductivity. In grains of 100 nm, whose walls scatter every phonon, it is 0.81 W/(m K), or 95% as much. That includes 0.47 W/(m K) of tunnelling, which was calculated again with the walls' scattering added to the modes' widths. Of the heat in those grains, tunnelling aside, half is carried below 42 cm⁻¹ and nine tenths below 128, and the lowest three branches carry 80%. With tunnelling, the conductivity within such a grain is 0.74 W/(m K) along a, 0.88 along b and 0.70 along c. Tunnelling isn't calculated again for the mean values without four-phonon scattering and with one isotope of each element, but is held at 0.47 W/(m K).", "By the fitted force constants, the lowest optical mode at Γ is 72 cm⁻¹, moving the atoms mostly along a, with 68% of its kinetic energy on Ba and 21% on Sr; and the lowest mode of the waves that double the cell, at q = (1/2, 1/2, 0), is 47 cm⁻¹, with 38% of its kinetic energy on Sr, 30% on O (16% on O1) and 25% on Ba. A mode can be low because its atoms are heavy, so these shares needn't show which atom is held most loosely.", "At 600 K its phonons are strongly damped. Heat then also shifts their frequencies, which is left out, and can change the value by a third or more. The widths and the four-phonon share may be too high, and the conductivity too low, since the crystal has stiff bonds, with phonons up to 1545 cm⁻¹, and where such bonds swing, as in a molecular ion, this method can overstate four-phonon scattering.", "A separate calculation of its harmonic spectrum, by frozen waves, found no imaginary mode at its own wavevectors."]}, "run_times": {"this_property": ["Drawing of randomly displaced supercells: 2 s on 4 vCPUs (AMD EPYC).", "r²SCAN single point, 62 runs: from 8 s (100 atoms, 2 k-points) to 22 s (100 atoms, 2×2×2 k-mesh) on 16 vCPUs (AMD EPYC), summing to 12 min.", "r²SCAN single point, 12 runs (60 atoms, 4 k-points): 16 to 20 s each on 4 vCPUs (AMD EPYC), summing to 3.5 min.", "r²SCAN DFPT permittivity and Born charges with their ground state (20 atoms, 36 k-points, further k-points of its own for the field's response): 16 s on 16 vCPUs (AMD EPYC).", "phono3py and FourPhonon, phonon Boltzmann transport with three-phonon scattering and randomly sampled four-phonon processes, after a fit of force constants to given forces (20 atoms, 350 three-phonon q-points): 6.8 min on 16 vCPUs (AMD EPYC).", "Together these used 5.3 vCPU-hours."]}}